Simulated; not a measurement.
{"formula": "Na3MnCr3Se8", "space_group": "R-3m", "property": "orbital make-up of the electronic states", "method": {"name": "r²SCAN, with Löwdin's projections of the states", "program": "our DFT code", "known_error": "In our tests on 61 crystals, our DFT code and VASP agreed within 0.05 eV on a centre and 1 point on a share nine times in ten, but another choice of orbitals often changes a share by 10 to 60% of itself, and typically moves a centre by 0.1 eV, or by 0.3 for an early metal's d and 0.7 for a metal's p."}, "notes": ["Our DFT code projects the states on free atoms' orbitals, made orthogonal by Löwdin's method, and our own script averages over energy, so counts and shares are approximate.", "A shell's centre is the mean energy of the middle 80% of its filled states, over all its element's atoms, and its marks are the means around their 10% and 90% points. Its count includes its share of the bonds, so a formally empty shell has one too.", "Energies are from the valence-band top, and states are counted down to −12 eV, or −17 for Cr 3d and Se 4p. A shell may have gaps between its marks, so its centre is a mean and needn't be a level. Weight in a distant band can pull a mark far out, and the centre too.", "The shares of the highest filled and the lowest empty state are means over any states that are degenerate with them. Those within 0.3 eV can differ, since a flatter band nearby can outweigh that state.", "The rest of the states lies in shells that aren't named, such as most elements' outer s, or in no orbital, as between the atoms. Most metals' empty p shells aren't projected on, so their neighbours' counts and shares take in part of that weight.", "These states are calculated without spin–orbit coupling, which would split Se 4p.", "The remaining notes are on the crystal's structure and ground state.", "r²SCAN can choose the wrong magnetic order, or give one to a crystal that really has none."], "caution": "The crystal's structure or ground state is in some doubt; see the notes after the results.", "structure": {"cell": {"a": 7.417, "c": 20.598}, "sites": [["Na", "9d", 0.5, 0, 0.5], ["Mn", "3a", 0, 0, 0], ["Cr", "9e", 0.5, 0, 0], ["Se", "6c", 0, 0, 0.2657], ["Se", "18h", 0.1656, 0.8344, 0.0663]], "relaxed_in": "r²SCAN", "starting_structure": "a calculated one from the Alexandria database"}, "values": {"filled_shells": {"Mn 3d": {"electrons_per_atom": 5.3, "centre_eV": -3.49, "lower_mark_eV": -4.7, "upper_mark_eV": -2.1}, "Cr 3d": {"electrons_per_atom": 4.7, "centre_eV": -2.21, "lower_mark_eV": -4.7, "upper_mark_eV": -1.0}, "Se 4p": {"electrons_per_atom": 4.8, "centre_eV": -2.75, "lower_mark_eV": -4.5, "upper_mark_eV": -0.9}}, "shares_within_0.3_eV_of_the_valence_band_top_percent": {"Se 4p": 89, "Cr 3d": 8, "the rest": 2}, "shares_within_0.3_eV_of_the_conduction_band_bottom_percent": {"Se 4p": 63, "Mn 3d": 27, "Cr 3d": 4, "the rest": 6}, "shares_of_the_highest_filled_state_percent": {"Se 4p": 98, "the rest": 2}, "shares_of_the_lowest_empty_state_percent": {"Se 4p": 57, "Mn 3d": 30, "Cr 3d": 5, "the rest": 7}, "other_spins_edge_below_the_valence_band_top_eV": 0.13, "other_spins_edge_above_the_conduction_band_bottom_eV": 1.22, "top_and_bottom_have_opposite_spins": false}, "ground_state": {"method": "r²SCAN", "program": "our DFT code", "energy_above_hull_meV_per_atom": 0, "magnetic_order": "ferromagnetic", "kind_of_order_is_decided_in_this_method": false}, "notes_on_the_results": {"notes": ["The remaining notes are on the crystal's structure and ground state.", "The magnetic order is undecided, since the lowest states are too close to rank with confidence.", "The gap depends on the order: in r²SCAN and on the same k-points, another state, with opposed spins and no net moment, has a gap of 0.35 eV.", "Calculated moments can open a gap as narrow as this crystal's in one that is really a metal, as r²SCAN's do in TaSe₂, though a real gap may also be wider."]}, "run_times": {"this_property": ["Our DFT code, r²SCAN single point with density of states (15 atoms, 6×6×6 k-mesh, 9×9×9 k-mesh for the density of states, spin-polarised): 90 s on 16 vCPUs (Intel Xeon)."]}}